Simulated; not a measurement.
{"formula": "ZnBe2Se3", "space_group": "Cc", "property": "point defect", "of": {"defect": "interstitial Be"}, "method": {"name": "r²SCAN supercell at one k-point, searched from several starting structures in PBEsol, corrected for its size, and set against HSE06's band edges", "program": "VASP 6.6.1, with our DFT code for the band edges and the permittivity, and pydefect 0.10.1 for the correction", "known_error": "This sort of defect wasn't checked systematically, but donors' levels deeper than 0.1 eV were 0.4 eV from measured ones on average, and anion vacancies' 0.6 eV; formation energies were 0.5 eV off for Schottky and Frenkel pairs, nearly all in halides, and a like calculation of neutral oxygen vacancies was 0.8 eV off."}, "notes": ["Charges from +2 to −4 were calculated, in a supercell of 48 atoms whose images lie 9.9 Å apart. There, at one mean-value k-point, away from Γ, VASP relaxed 15 defect structures with PBEsol, and then, with r²SCAN, the best at each charge that the defect held. A relaxation stops, often at its first step in the second functional, once it is predicted to gain under 4 meV more in the first or 8 meV in the second, and that gain is counted. One that runs out of steps may have up to 50 meV left. The size correction (after Kumagai and Oba) uses a static permittivity of 8.2 to 8.3 by axis.", "The remaining notes are on the crystal's structure and ground state.", "The gap in r²SCAN is typically 20 to 30% too narrow, by our tests."], "caution": "Some of these results are doubtful; see the notes after them.", "values": {"host_band_gap_eV": 3.53, "stable_charges": [2, 1, -1, -2], "further_charges_may_be_stable": true, "transition_levels": [{"charges": "+2/+1", "above_valence_band_eV": 2.47, "below_conduction_band_eV": 1.07}, {"charges": "+1/-1", "above_valence_band_eV": 2.69, "below_conduction_band_eV": 0.84}, {"charges": "-1/-2", "above_valence_band_eV": 2.77, "below_conduction_band_eV": 0.77}], "formation_energy_with_fermi_level_at_valence_band_top_eV": {"+2": -0.52, "+1": 1.94, "0": 4.69, "-1": 7.32, "-2": 10.09, "-3": 14.09, "-4": 17.98}, "formation_energy_with_fermi_level_in_mid_gap_eV": 3.01, "growth_for_these_energies": {"favours_the_defect": "most", "chemical_potentials_from_elements_at_0_K_eV": {"Be": -0.18}, "in_equilibrium_with": ["the phases into which the crystal would decompose, in its place", "elemental Zn", "solid BeSe from the Materials Project", "solid ZnSe from the Materials Project"]}, "opposite_growth": {"chemical_potentials_from_elements_at_0_K_eV": {"Be": -1.88}, "in_equilibrium_with": ["the phases into which the crystal would decompose, in its place", "elemental Se", "solid BeSe from the Materials Project"], "adds_to_formation_energy_eV": 1.7}, "unpaired_electrons": {"+2": 0, "+1": 1, "-1": 1, "-2": 0}, "capture_of_a_carrier": {"charge_before": 1, "captures": "hole", "zero_phonon_line_eV": 2.47, "relaxation_energy_eV": 0.98, "mean_phonon_energy_meV": 26, "huang_rhys_factor": 37.5, "classical_barrier_to_nonradiative_capture_eV": 0.57, "emission_peak_if_radiative_eV": 1.49, "emission_width_at_300_K_eV": 0.55}}, "structure": {"cell": {"a": 6.517, "b": 11.322, "c": 6.505, "beta": 109.1}, "sites": [["Zn", "4a", 0, 0.0863, 0], ["Be", "4a", -0.0002, 0.4167, 0.0014], ["Be", "4a", 0.002, 0.2543, 0.502], ["Se", "4a", 0.1047, 0.4183, 0.3682], ["Se", "4a", 0.1349, 0.2621, 0.8701], ["Se", "4a", 0.1394, 0.0951, 0.3934]], "relaxed_in": "r²SCAN", "starting_structure": "a calculated one from the Alexandria database"}, "ground_state": {"method": "r²SCAN", "program": "our DFT code", "energy_above_hull_meV_per_atom": 14, "magnetic_order": "none"}, "notes_on_the_results": {"notes": ["Aligned by the mean electrostatic potential, HSE06's valence-band top lies 0.33 eV below r²SCAN's, and its conduction-band bottom 0.08 eV above r²SCAN's, whose gap is 3.12 eV with the supercell's settings. Unless it is said below, a deep level stays put while those edges move, so its depth changes by that edge's shift.", "The level (+1/−1) takes more than one electron at once, but there the charge 0 lies 0.06 eV higher, so near that a negative U isn't shown.", "At a charge of +2, it has 4 Se at 2.24 to 2.30 Å. At a charge of +1, with one unpaired electron and 48% of the atoms' spin on one Be, it has 3 Se at 2.20 to 2.27 Å, 2 Zn at 2.37 to 2.44 Å and 1 Be at 2.39 Å. At a charge of −1, with one unpaired electron and 51% of the atoms' spin on one Be and one Zn, it has 1 Be at 2.06 Å, 2 Se at 2.11 to 2.33 Å and 2 Zn at 2.35 to 2.64 Å, and one Zn atom has moved 1.5 Å towards it. At a charge of −2, it has 2 Be at 2.09 to 2.27 Å, 2 Se at 2.11 to 2.32 Å and 2 Zn at 2.22 to 2.36 Å, and 2 Zn atoms have moved 1.2 to 1.4 Å towards it.", "At a charge of 0 it or the atoms near it can rearrange, but the best such structure that was found misses being stable by 0.06 eV where it comes nearest: it has 2 Zn at 2.09 to 2.50 Å, 3 Se at 2.27 to 2.33 Å and 1 Be at 2.46 Å.", "These energies put the crystal 14 meV per atom above its competing phases of other formulas, which is within the functional's error, so it is taken as level with them, which narrows the chemical potentials' range or fixes them. From its element at 0 K, whatever else that would form, it costs 0.18 eV less.", "At a charge of +1 the defect can capture a hole from the valence-band top, which frees 2.47 eV. The atoms then move, by 3.8 amu^½ Å in mass-weighted distance, and give 0.98 eV to phonons, so the emission peaks at 1.49 eV. Of that relaxation, 0.20 eV is the correction for the cell's size, mostly for the ions' polarisation beyond it. The motion and its forces are only those within the cell. By the forces that set off that motion, the phonons' mean energy is 26 meV, and so the Huang–Rhys factor is 38. That makes the band 0.38 eV wide at half its height in the cold, and 0.55 eV at 300 K. The two states' parabolas cross 0.57 eV up, which is the classical barrier to capture without light. Any error in HSE06's gap passes into these energies. Stiff modes rule the phonons' mean energy, so the Huang–Rhys factor is a lower bound. In our tests in GaN, this method's emission peaks were 0.15 to 0.9 eV too low.", "At a charge of −1 or −2 the defect has more electrons than its kind usually holds. The extra electrons may be trapped on the host's atoms beside it, and no run shows whether they would be lower if trapped far away.", "With the Fermi level less than 0.26 eV above the valence-band top its energy is below zero, so it would form until it had pushed the Fermi level back.", "The size correction reaches 2.6 eV, so the energy at a charge of −4 is less sure. Each charge's spin was chosen at a k-point that splits degenerate levels, and in PBEsol unless another came close there, so a higher one may be the true one. Only its likeliest places were calculated, so a lower one may have been missed. Only the nearest neighbours are listed, so longer bonds may be left out. HSE06 often makes so wide a gap too narrow, by a few tenths of an eV or, in the widest, by over 2 eV, so levels may lie further from one edge or both than is given, and one just inside the true gap may be missed. The edges' error also passes into the formation energies of charged states, and of those with a shallow or localised carrier."]}, "run_times": {"this_property": ["Our DFT code, r²SCAN single point (12 atoms, 36 k-points): 9 s on 4 vCPUs (Intel Xeon 6975P-C).", "Our DFT code, HSE06 single point with band energies (12 atoms, 3×3×3 k-mesh, bands at 3 k-points): 64 s on 16 vCPUs (Intel Xeon Platinum 8488C).", "Our DFT code, r²SCAN single point with band energies (12 atoms, 100 k-points, bands at 4 k-points): 15 s on 4 vCPUs (AMD EPYC 9R14).", "Our DFT code, r²SCAN DFPT Γ-point phonons, permittivity and Born charges with their ground state (12 atoms, 36 k-points, further k-points of its own for the field's response): 31 s on 16 vCPUs (AMD EPYC).", "pydefect, finite-size charge corrections, 21 runs: 2 to 3 s each on 4 vCPUs, summing to 43 s.", "Its runs, timed or not, include those on the perfect crystal, and any on an element, but not those behind its hull of competing phases."]}}